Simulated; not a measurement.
{"series": "recombinative desorption, as the cover of the other sites changes (reaction: Cl* + H* → HCl(g); crystal: Ge; face: (001)-2×1; a guest atom: with one B atom as the first atom's partner in its dimer; at neighbouring atoms of two dimers in one row (Ge–Cl and Ge–H))", "what_changes": "the cover of the other sites", "about": "These values are gathered from the members' own records, and the series may have further members that aren't given here. A pair of members is compared in the methods that have both. The methods disagree on it if two put it in opposite orders, each by more than any stated margin, and it's otherwise too close to tell if one is within that margin. Signs are counted likewise. A percentage is null where the mean size is within the margin. Agreement between methods doesn't show that they're right.", "quantities": [{"quantity": "the largest rise on the whole way from the reactants to the products, any desorption included, in eV", "methods_and_checks": [{"for": ["H"], "about": "Plane-wave PAW DFT on slabs in the DFT code, with no zero-point terms. A learned potential proposed the structures, r²SCAN+rVV10 converged them, and any other method is a single point on those. This sort of step missed our check against measurements. Against 6 measured barriers to the desorption of H₂ from Si, Ge and diamond, and of HCl and HBr from Ge, with zero-point terms added and the lowest of our mechanisms for each, r²SCAN+rVV10 was off by 0.33 eV on average (15% of their mean size), and too high in 4. On the same structures the error was 0.34 eV (15%) in HSE06-D3(BJ), 0.43 eV (19%) in rev-vdW-DF2, 0.49 eV (21%) in RPBE. Of 8 differences over 0.3 eV between those cases, r²SCAN+rVV10 had the right sign in 8, and was off by 0.63 eV (39%) on average. Most of the references rest on desorption peaks with an assumed prefactor, and are uncertain by about 15%. The largest misses, on diamond, are each for one mechanism. RPBE has no dispersion term, so can put a state that dispersion binds, as it does a large adsorbed molecule, far too high. The methods' agreement is therefore also counted without it. A value “on a cluster” is a hybrid's on the slab, corrected to the named method on a cluster that is cut from it, and so isn't independent of that hybrid's."}, {"for": ["none"], "about": "Plane-wave PAW DFT on slabs in the DFT code, with no zero-point terms. A learned potential proposed the structures, r²SCAN+rVV10 converged them, and any other method is a single point on those. This sort of step missed our check against measurements. Against 6 measured barriers to the desorption of H₂ from Si, Ge and diamond, and of HCl and HBr from Ge, with zero-point terms added and the lowest of our mechanisms for each, r²SCAN+rVV10 was off by 0.33 eV on average (15% of their mean size), and too high in 4. On the same structures the error was 0.34 eV (15%) in HSE06-D3(BJ), 0.43 eV (19%) in rev-vdW-DF2, 0.49 eV (21%) in RPBE. Of 8 differences over 0.3 eV between those cases, r²SCAN+rVV10 had the right sign in 8, and was off by 0.63 eV (39%) on average. Most of the references rest on desorption peaks with an assumed prefactor, and are uncertain by about 15%. The largest misses, on diamond, are each for one mechanism. RPBE has no dispersion term, so can put a state that dispersion binds, as it does a large adsorbed molecule, far too high. The methods' agreement is therefore also counted without it."}], "members": [{"member": "H", "note": "No saddle was found.", "r²SCAN+rVV10": 2.22, "HSE06-D3(BJ)": 2.27, "rev-vdW-DF2": 1.77, "RPBE": 1.51, "ωB97M-V on a cluster": 2.44}, {"member": "none", "r²SCAN+rVV10": 1.8, "HSE06-D3(BJ)": 1.76, "rev-vdW-DF2": 1.42, "RPBE": 1.44}], "agreement": {"margin": 0.03, "all methods but RPBE and ωB97M-V on a cluster": {"on_each_member's_sign": {"agree": 2, "disagree": 0}, "on_each_pair's_order": {"agree": 1, "disagree": 0}}, "all methods": {"on_each_member's_sign": {"agree": 2, "disagree": 0}, "on_each_pair's_order": {"agree": 1, "disagree": 0}}, "HSE06-D3(BJ) against r²SCAN+rVV10": {"on_each_member's_sign": {"agree": 2, "disagree": 0}, "on_each_pair's_order": {"agree": 1, "disagree": 0}, "mean_difference": 0.005, "mean_absolute_difference_as_percent_of_the_mean_size": 2.2, "mean_absolute_difference_in_changes_between_members_as_percent_of_their_mean_size": 21.4}, "rev-vdW-DF2 against r²SCAN+rVV10": {"on_each_member's_sign": {"agree": 2, "disagree": 0}, "on_each_pair's_order": {"agree": 1, "disagree": 0}, "mean_difference": -0.415, "mean_absolute_difference_as_percent_of_the_mean_size": 20.6, "mean_absolute_difference_in_changes_between_members_as_percent_of_their_mean_size": 16.7}, "RPBE against r²SCAN+rVV10": {"on_each_member's_sign": {"agree": 2, "disagree": 0}, "on_each_pair's_order": {"agree": 1, "disagree": 0}, "mean_difference": -0.535, "mean_absolute_difference_as_percent_of_the_mean_size": 26.6, "mean_absolute_difference_in_changes_between_members_as_percent_of_their_mean_size": 83.3}}}, {"quantity": "the reaction energy, in eV", "methods_and_checks": [{"for": ["H"], "about": "Plane-wave PAW DFT on slabs in the DFT code, with no zero-point terms. A learned potential proposed the structures, r²SCAN+rVV10 converged them, and any other method is a single point on those. This sort of step missed our check against measurements. Against 6 measured barriers to the desorption of H₂ from Si, Ge and diamond, and of HCl and HBr from Ge, with zero-point terms added and the lowest of our mechanisms for each, r²SCAN+rVV10 was off by 0.33 eV on average (15% of their mean size), and too high in 4. On the same structures the error was 0.34 eV (15%) in HSE06-D3(BJ), 0.43 eV (19%) in rev-vdW-DF2, 0.49 eV (21%) in RPBE. Of 8 differences over 0.3 eV between those cases, r²SCAN+rVV10 had the right sign in 8, and was off by 0.63 eV (39%) on average. Most of the references rest on desorption peaks with an assumed prefactor, and are uncertain by about 15%. The largest misses, on diamond, are each for one mechanism. RPBE has no dispersion term, so can put a state that dispersion binds, as it does a large adsorbed molecule, far too high. The methods' agreement is therefore also counted without it. A value “on a cluster” is a hybrid's on the slab, corrected to the named method on a cluster that is cut from it, and so isn't independent of that hybrid's."}, {"for": ["none"], "about": "Plane-wave PAW DFT on slabs in the DFT code, with no zero-point terms. A learned potential proposed the structures, r²SCAN+rVV10 converged them, and any other method is a single point on those. This sort of step missed our check against measurements. Against 6 measured barriers to the desorption of H₂ from Si, Ge and diamond, and of HCl and HBr from Ge, with zero-point terms added and the lowest of our mechanisms for each, r²SCAN+rVV10 was off by 0.33 eV on average (15% of their mean size), and too high in 4. On the same structures the error was 0.34 eV (15%) in HSE06-D3(BJ), 0.43 eV (19%) in rev-vdW-DF2, 0.49 eV (21%) in RPBE. Of 8 differences over 0.3 eV between those cases, r²SCAN+rVV10 had the right sign in 8, and was off by 0.63 eV (39%) on average. Most of the references rest on desorption peaks with an assumed prefactor, and are uncertain by about 15%. The largest misses, on diamond, are each for one mechanism. RPBE has no dispersion term, so can put a state that dispersion binds, as it does a large adsorbed molecule, far too high. The methods' agreement is therefore also counted without it."}], "members": [{"member": "H", "r²SCAN+rVV10": 2.22, "HSE06-D3(BJ)": 2.27, "rev-vdW-DF2": 1.77, "RPBE": 1.51, "ωB97M-V on a cluster": 2.44}, {"member": "none", "r²SCAN+rVV10": 1.8, "HSE06-D3(BJ)": 1.76, "rev-vdW-DF2": 1.42, "RPBE": 1.15}], "agreement": {"margin": 0.03, "all methods but RPBE and ωB97M-V on a cluster": {"on_each_member's_sign": {"agree": 2, "disagree": 0}, "on_each_pair's_order": {"agree": 1, "disagree": 0}}, "all methods": {"on_each_member's_sign": {"agree": 2, "disagree": 0}, "on_each_pair's_order": {"agree": 1, "disagree": 0}}, "HSE06-D3(BJ) against r²SCAN+rVV10": {"on_each_member's_sign": {"agree": 2, "disagree": 0}, "on_each_pair's_order": {"agree": 1, "disagree": 0}, "mean_difference": 0.005, "mean_absolute_difference_as_percent_of_the_mean_size": 2.2, "mean_absolute_difference_in_changes_between_members_as_percent_of_their_mean_size": 21.4}, "rev-vdW-DF2 against r²SCAN+rVV10": {"on_each_member's_sign": {"agree": 2, "disagree": 0}, "on_each_pair's_order": {"agree": 1, "disagree": 0}, "mean_difference": -0.415, "mean_absolute_difference_as_percent_of_the_mean_size": 20.6, "mean_absolute_difference_in_changes_between_members_as_percent_of_their_mean_size": 16.7}, "RPBE against r²SCAN+rVV10": {"on_each_member's_sign": {"agree": 2, "disagree": 0}, "on_each_pair's_order": {"agree": 1, "disagree": 0}, "mean_difference": -0.68, "mean_absolute_difference_as_percent_of_the_mean_size": 33.8, "mean_absolute_difference_in_changes_between_members_as_percent_of_their_mean_size": 14.3}}}]}